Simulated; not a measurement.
{"formula": "HfCoCuGa", "space_group": "F-43m", "property": "magnetocrystalline anisotropy and orbital moments", "method": {"name": "r²SCAN with spin–orbit coupling, in the projected form, by second variation, summed by tetrahedra", "program": "dft", "known_error": "On 20 ferromagnetic metals in our tests, given their measured structures and orders, it had the measured easy direction for 16 and the anisotropy constant within a factor of two for 10, but another order can reverse its sign. r²SCAN has no unique form for spins that can tilt. On 60 random magnets with small cells, in the DFT code but with smearing, older PAW data and coarser k-meshes, the spin–orbit part in its multicollinear form, which we trust less, differed from the projected form's by a median of 21%, and had the other sign for 6. In the projected form, second variation came within 10% of self-consistent runs for 56 of the 58 of those that had both."}, "notes": ["In the calculated order, spins are opposed in half of the Co–Co pairs at 4.31 Å and in all at 6.10 Å. The real crystal's pattern can be another.", "With so heavy an element, second variation can be a third off a self-consistent result.", "The anisotropy is for 0 K, and includes the dipolar energy. We haven't tested the orbital moments against measurements.", "The remaining notes are on the crystal's structure and ground state.", "r²SCAN puts the magnetic metals Cr, Fe and Co too low in energy beside many of their compounds, so one that has been made can seem unstable, most of all where that element is among its competing phases.", "r²SCAN can give a metal moments that are too large, or that the real one lacks, and can choose the wrong order."], "caution": "The crystal's structure or ground state is in some doubt; see the notes after the results.", "values": {"anisotropy_constant_MJ_per_m3": -0.72, "anisotropy_energy_meV_per_magnetic_atom": -0.26, "easy_plane_at_right_angles_to": "[1 −1 1]", "direction_is_clear_of_the_k_point_error": true, "orbital_moments_μB": {"spins along [1 −1 1]": {"Hf": 0.003, "Co": 0.066}, "spins along [110]": {"Hf": 0.003, "Co": 0.075}}}, "structure": {"cell": {"a": 6.101}, "sites": [["Hf", "4a", 0, 0, 0], ["Co", "4c", 0.25, 0.25, 0.25], ["Cu", "4d", 0.75, 0.75, 0.75], ["Ga", "4b", 0.5, 0.5, 0.5]], "relaxed_in": "r²SCAN", "starting_structure": "a calculated one from the Open Quantum Materials Database"}, "ground_state": {"method": "r²SCAN", "program": "dft", "energy_above_hull_meV_per_atom": 86, "magnetic_order": "antiferromagnetic"}, "notes_on_the_results": {"notes": ["Spin–orbit coupling is added to the collinear state by second variation. In r²SCAN the spin moments within atomic spheres are Hf ±0.03, Co ±1.43 μB.", "The spins lie in the plane at right angles to [1 −1 1]. Along [1 −1 1] they cost 0.256 meV per magnetic atom more, so K = −0.72 MJ/m³, to within about 0.01 from the k-points and how they are summed. The order has less symmetry than the crystal, and this is for the domain whose spins are reversed by the shortest step along [101] and kept by that along [011].", "In meV per magnetic atom, the energy along [110] less that along [1 −1 1] is made of −0.240 from spin–orbit coupling in second variation with smearing, −0.008 from removing the smearing and −0.008 from the dipolar fields between the atoms (without a sample's shape). Half the change in each element's spin–orbit energy is Hf −0.151, Co −0.124, Cu +0.033, Ga +0.013. That splits what two elements cause together equally between them, and would add up to the first part if second order were exact.", "Orbital moments are means over a site's atoms, projected on orthogonalised (Löwdin) atomic orbitals, in second variation, and positive where parallel to the atom's spin.", "The dipolar part is summed over the spin density of the run without spin–orbit coupling. It leaves out each atom's field on itself, taking an atom to be all the points that lie nearest to it.", "In its projected form, r²SCAN sees the spin density only along the direction that is being tested, so a tilt of the spins away from that direction has no exchange field.", "The finest k-mesh has 3,136 points. The directions' energies are summed on it by tetrahedra, which have no smearing but converge more slowly with the k-mesh. The density, the spin and orbital moments and the elements' shares have a Gaussian smearing of 0.1 eV. The PAW data and the cutoff, of 561 eV, are the defaults of the DFT code.", "The remaining notes are on the crystal's structure and ground state.", "In its magnetic order, a distortion strains the crystal by up to 0.5% and shifts atoms by up to 0.02 Å, which is averaged out in the structure that is given."]}, "run_times": {"this_property": ["r²SCAN single point (8 atoms, 392 k-points, spin-polarised): 21 s on 4 vCPUs (Intel Xeon).", "NumPy and SciPy, dipolar sum over the spin density: 2 s on 4 vCPUs (Intel Xeon).", "r²SCAN single point with force-theorem magnetic anisotropy, continued from the converged state, 2 runs (8 atoms, 392 k-points, spin-polarised): 87 s and 5.9 min (3,136-point k-mesh for the non-self-consistent bands) on 4 vCPUs (Intel Xeon).", "Together these used 31 vCPU-minutes."]}}